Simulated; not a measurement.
{"formula": "C16H30Si2", "space_group": "P-1", "property": "band gap", "method": {"name": "HSE06, without phonons or spin–orbit coupling, but for the values that name the coupling", "program": "dft", "known_error": "In our tests on crystals of molecules or rare-gas atoms, HSE06's gap was 2 to 4.6 eV narrower than our G₀W₀'s and 3.8 narrower than one measured band gap, though 0.3 above one edge of absorption."}, "notes": ["Coordinates of k are in the reciprocal axes of the conventional cell."], "structure": {"cell": {"a": 6.167, "b": 8.835, "c": 8.791, "alpha": 70.16, "beta": 72.19, "gamma": 84.26}, "sites": [["Si", "2i", 0.0531, 0.265, 0.3073], ["C", "2i", 0.0263, 0.2427, 0.1095], ["C", "2i", 0.0568, 0.9209, 0.5056], ["C", "2i", 0.1151, 0.557, 0.6527], ["C", "2i", 0.2337, 0.8994, 0.3855], ["C", "2i", 0.359, 0.2996, 0.2823], ["C", "2i", 0.3774, 0.7981, 0.1449], ["C", "2i", 0.3504, 0.1224, 0.7248], ["C", "2i", 0.4085, 0.8624, 0.2753], ["H", "2i", 0.0243, 0.4464, 0.74], ["H", "2i", 0.1161, 0.3407, -0.001], ["H", "2i", 0.0986, 0.1293, 0.0933], ["H", "2i", 0.1391, 0.5582, 0.524], ["H", "2i", 0.1523, 0.7537, 0.8881], ["H", "2i", 0.1998, 0.8027, 0.1457], ["H", "2i", 0.2833, 0.5534, 0.6708], ["H", "2i", 0.2506, 0.0445, 0.8481], ["H", "2i", 0.2673, 0.2401, 0.7026], ["H", "2i", 0.3729, 0.3391, 0.384], ["H", "2i", 0.3422, 0.0732, 0.6286], ["H", "2i", 0.4329, 0.3935, 0.162], ["H", "2i", 0.4339, 0.6726, 0.1704], ["H", "2i", 0.4616, 0.1913, 0.2842], ["H", "2i", 0.4813, 0.8649, 0.0177]], "relaxed_in": "r²SCAN+rVV10", "starting_structure": "a measured one from the Crystallography Open Database"}, "values": {"band_gap_eV": 4.85, "gap_type": "indirect", "valence_top_at": "zone-boundary point k = (0, 0.5, 0)", "conduction_bottom_at": "zone-boundary point k = (0.5, 0, 0)", "least_direct_gap_eV": 4.94, "least_direct_gap_at": "zone-boundary point k = (0.5, 0, 0.5)", "band_gap_with_spin_orbit_eV": 4.85}, "ground_state": {"method": "r²SCAN+rVV10", "program": "dft", "energy_above_hull_meV_per_atom": 123, "band_gap_eV": 3.94, "magnetic_order": "none"}, "notes_on_the_results": {"notes": ["Spin–orbit coupling doesn't change the gap in r²SCAN on this structure, and so is taken not to change HSE06's.", "The remaining notes are on the crystal's structure and ground state.", "Its volume ends 9% smaller than in the measured structure from which it began. The calculation leaves out thermal and zero-point expansion."]}, "run_times": {"this_property": ["HSE06 single point with band energies (48 atoms, 12 k-points, bands at 7 k-points): 14 s on 16 vCPUs (AMD EPYC).", "r²SCAN single point, 2 runs (48 atoms): 7 s (36 k-points) and 13 s (96 k-points) on 16 vCPUs (AMD EPYC).", "r²SCAN single point with band energies, 2 runs (48 atoms, 36 k-points): 13 s (bands at 53 k-points) and 15 s (bands at 117 k-points) on 16 vCPUs (AMD EPYC).", "r²SCAN+SOC single point with band energies (48 atoms, 36 k-points, with a search for the band edges over many further k-points): 19 s on 16 vCPUs (AMD EPYC).", "Together these used 22 vCPU-minutes.", "Of these, the runs added for a study of the band edges with spin–orbit coupling (methods run: r²SCAN, r²SCAN+SOC) used 18 vCPU-minutes.", "A calculation may also rest on runs that weren't added for it."]}}